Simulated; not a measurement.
{"material": "amorphous Si₇₆Te₂₄ oxide", "family": "optical oxide films and glasses", "design": {"base": "Si", "second": "Te", "second_percent": 24, "third": null, "third_percent": 0, "fourth": null, "fourth_percent": 0}, "nominal_atomic_percent": {"O": 66.67, "Si": 25.33, "Te": 8.0}, "method": "One cell of this glass, which learned potentials quenched from the melt and DFT then relaxed. One cell's values scatter about the glass's. Springs kept the hot anions from pairing. So fast a quench leaves more disorder than a real glass has, and the composition may really crystallise or unmix. VASP then calculated the cells in r²SCAN+rVV10 at one k-point, without spin. A cell counts as relaxed if no force is over 0.15 eV/Å. A learned potential proposes how the ions follow a strain or a field, and directions in which it slides are pinned. That can leave one cell's modulus a fifth too high. The moduli are Voigt's averages, an upper bound. Neighbours are counted within 1.32 times the cation's usual distance to its three nearest anions, and their means are over the cations. The mean bond length averages each kind of bond's median. The formation energy is from the elements' crystals and molecules, whose runs had their own cutoff and k-meshes, with no correction. The electrons' responses are plain r²SCAN's. The spectrum is of independent electrons on a finer mesh, with the empty bands raised by HSE06's shift. Tauc's line is fitted where α is 30,000 to 200,000 per cm, and no gap is given where it ends well below the cells' lowest transitions. The index is at 633 nm, from ε∞ in a finite field, with that spectrum's dispersion.", "check_against_measurements": {"summary": "Against measurements on dense films and bulk glasses of oxides and oxynitrides, this method's mean error, and its root-mean-square error in a change, were: density 1% low and 5% (45 cases); Young's modulus 18% low and 21% (29 cases); index 1% high and 3% (34 cases); dielectric constant κ 3% low and 37% (76 cases); Tauc gap 13% low and 23% (31 cases, and 1 with no value). Over amorphous materials of all sorts, they were 1% high and 2% for 50 bond lengths, and 1% high and 13% for 53 coordination numbers. No formation energy or thermal conductivity was compared.", "properties": {"density": {"bar": "met", "least_change_taken_as_resolved": "12%"}, "Young's modulus": {"bar": "missed, with an error in a change of 21% (23% among films), against a bar of 11% and 64% for predicting no change", "least_change_taken_as_resolved": "26%"}, "refractive index": {"bar": "missed, with an error in a change of 4.1% among films, against a bar of 3.5% and 19% for predicting no change", "least_change_taken_as_resolved": "7%"}, "dielectric constant κ": {"bar": "missed, with an error in a change of 37% (45% among films), against a bar of 15% and 90% for predicting no change", "least_change_taken_as_resolved": "57%"}, "Tauc gap": {"bar": "missed, with an error in a change of 23%, against a bar of 9% and 39% for predicting no change", "least_change_taken_as_resolved": "26%"}, "mean bond length": {"bar": "missed, with an error in a change of 2.7% among films, against a bar of 2% and 22% for predicting no change", "least_change_taken_as_resolved": "4%"}, "mean coordination number": {"bar": "missed, with an error in a change of 13% (15% among films), against a bar of 10% and 69% for predicting no change", "least_change_taken_as_resolved": "17%"}}}, "atoms_in_the_cell": {"O": 66, "Si": 25, "Te": 8}, "density_g_per_cm3": 3.104, "youngs_modulus_gpa": 53.992, "mean_coordination": 3.939, "mean_bond_length_angstrom": 1.697, "formation_energy_ev_per_atom": -2.502, "bulk_modulus_gpa": 36.907, "shear_modulus_gpa": 21.491, "failures": [], "structure_from_the_learned_potential": {"cubic_cell_side_angstrom": 11.384, "positions_angstrom": {"O": [[8.257, 8.276, 0.017], [4.851, 0.042, 6.987], [4.648, 8.663, 4.933], [11.069, 1.068, 1.56], [0.987, 5.936, 7.957], [9.631, 10.511, 6.741], [0.557, 1.916, 8.543], [3.037, 6.355, 9.462], [10.529, 4.871, 6.113], [5.901, 9.595, 0.173], [3.321, 5.164, 0.391], [10.705, 8.028, 1.103], [2.463, 10.598, 3.468], [3.519, 9.589, 1.24], [6.853, 1.813, 9.548], [0.991, 10.221, 1.324], [2.855, 0.72, 1.435], [0.583, 2.94, 11.341], [3.268, 4.759, 7.35], [5.575, 5.085, 1.648], [5.861, 1.205, 4.882], [7.265, 5.584, 3.674], [7.305, 0.939, 7.097], [0.706, 0.355, 10.576], [3.619, 8.899, 7.346], [2.625, 11.116, 8.356], [7.779, 10.637, 8.978], [5.482, 3.531, 8.123], [3.334, 2.108, 7.418], [8.898, 1.032, 4.6], [2.444, 0.146, 5.825], [11.262, 6.924, 4.678], [10.433, 3.492, 2.111], [7.637, 4.375, 9.481], [7.915, 3.686, 6.055], [1.333, 8.773, 8.657], [8.758, 6.691, 5.582], [9.42, 6.308, 8.919], [1.771, 7.333, 0.226], [1.187, 9.149, 5.159], [3.74, 2.037, 3.675], [1.403, 7.801, 2.813], [2.022, 3.933, 9.502], [4.404, 7.483, 0.019], [10.646, 7.591, 7.084], [10.133, 3.793, 8.839], [9.72, 4.891, 11.12], [10.075, 9.082, 9.148], [1.578, 2.767, 2.412], [4.048, 2.906, 1.262], [2.578, 6.951, 5.074], [4.7, 3.49, 5.608], [0.134, 0.078, 4.65], [0.265, 5.686, 1.578], [7.983, 4.066, 1.676], [6.059, 6.471, 5.96], [5.967, 9.827, 2.888], [10.39, 2.239, 6.606], [6.108, 3.233, 3.367], [10.031, 10.421, 0.218], [8.537, 9.433, 2.118], [7.161, 8.069, 4.226], [6.714, 10.255, 5.523], [3.66, 9.494, 9.958], [9.331, 1.328, 8.832], [5.411, 3.804, 10.687]], "Si": [[0.242, 2.588, 1.509], [1.281, 7.693, 4.432], [5.112, 2.524, 4.387], [10.32, 6.447, 5.924], [4.626, 4.255, 0.629], [3.101, 6.576, 11.062], [7.287, 6.599, 4.938], [2.275, 5.193, 8.576], [6.747, 4.485, 2.604], [2.46, 10.595, 1.87], [7.807, 0.865, 8.635], [11.384, 11.237, 0.524], [6.195, 0.297, 6.139], [9.476, 9.029, 0.784], [6.371, 3.38, 9.461], [4.352, 9.106, 11.342], [3.311, 0.512, 7.124], [4.216, 3.46, 7.139], [10.419, 2.352, 8.216], [3.051, 2.12, 2.232], [9.175, 4.867, 9.564], [6.076, 9.253, 4.393], [2.749, 9.494, 8.601], [1.569, 10.679, 4.799], [0.705, 7.227, 1.456]], "Te": [[4.121, 7.341, 6.24], [1.687, 2.034, 10.045], [6.87, 8.581, 1.529], [11.279, 7.344, 8.919], [9.696, 10.808, 4.77], [9.508, 3.335, 5.299], [9.687, 5.16, 1.592], [8.703, 9.286, 7.935]]}}, "structure_relaxed_by_dft": {"cubic_cell_side_angstrom": 11.413, "positions_angstrom": {"O": [[8.255, 8.311, 11.4], [4.856, 0.01, 7.029], [4.639, 8.668, 4.923], [11.13, 1.073, 1.553], [0.959, 5.883, 8.056], [9.668, 10.503, 6.777], [0.594, 2.0, 8.544], [3.058, 6.351, 9.496], [10.515, 4.9, 6.122], [5.923, 9.645, 0.178], [3.385, 5.208, 0.415], [10.725, 8.08, 1.056], [2.375, 10.642, 3.42], [3.533, 9.638, 1.229], [6.913, 1.84, 9.566], [1.007, 10.259, 1.203], [2.853, 0.744, 1.413], [0.611, 2.955, 11.359], [3.248, 4.742, 7.379], [5.613, 5.081, 1.708], [5.848, 1.187, 4.925], [7.299, 5.561, 3.769], [7.32, 0.879, 7.128], [0.61, 0.414, 10.534], [3.674, 8.889, 7.367], [2.597, 11.1, 8.327], [7.864, 10.682, 9.048], [5.451, 3.514, 8.179], [3.332, 2.082, 7.415], [8.905, 0.995, 4.678], [2.481, 0.123, 5.793], [11.273, 6.958, 4.701], [10.478, 3.517, 2.083], [7.644, 4.414, 9.456], [7.944, 3.663, 6.265], [1.375, 8.727, 8.67], [8.774, 6.767, 5.636], [9.455, 6.342, 8.963], [1.793, 7.353, 0.224], [1.2, 9.165, 5.156], [3.767, 2.041, 3.666], [1.35, 7.826, 2.795], [2.118, 3.909, 9.576], [4.423, 7.533, 11.411], [10.717, 7.589, 7.132], [10.151, 3.817, 8.857], [9.685, 4.873, 11.152], [10.142, 9.118, 9.175], [1.595, 2.784, 2.41], [4.063, 2.929, 1.259], [2.579, 6.967, 5.026], [4.706, 3.486, 5.635], [0.098, 0.057, 4.716], [0.235, 5.717, 1.515], [8.024, 4.074, 1.739], [6.072, 6.545, 6.013], [5.978, 9.835, 2.875], [10.455, 2.303, 6.596], [6.153, 3.221, 3.422], [10.016, 10.479, 0.22], [8.537, 9.44, 2.103], [7.16, 8.072, 4.213], [6.701, 10.255, 5.525], [3.682, 9.543, 9.967], [9.387, 1.341, 8.795], [5.483, 3.828, 10.749]], "Si": [[0.261, 2.602, 1.499], [1.267, 7.71, 4.418], [5.125, 2.516, 4.415], [10.339, 6.485, 5.955], [4.674, 4.276, 0.651], [3.13, 6.604, 11.093], [7.303, 6.638, 4.985], [2.29, 5.176, 8.631], [6.783, 4.485, 2.67], [2.447, 10.641, 1.823], [7.857, 0.877, 8.657], [11.384, 11.287, 0.475], [6.196, 0.263, 6.168], [9.475, 9.067, 0.755], [6.394, 3.398, 9.484], [4.372, 9.158, 11.357], [3.31, 0.485, 7.121], [4.205, 3.448, 7.166], [10.471, 2.39, 8.213], [3.07, 2.136, 2.226], [9.186, 4.889, 9.577], [6.073, 9.257, 4.383], [2.772, 9.487, 8.607], [1.55, 10.703, 4.794], [0.684, 7.262, 1.418]], "Te": [[4.108, 7.352, 6.224], [1.691, 2.032, 10.067], [6.876, 8.606, 1.512], [11.32, 7.343, 8.96], [9.706, 10.808, 4.814], [9.469, 3.376, 5.369], [9.705, 5.164, 1.58], [8.744, 9.323, 8.006]]}}, "run_times": ["melt and quench on the learned potential PET-MAD-S 1.6 (with VASP's single points, to correct its pressure), 6 runs (99 to 102 atoms): 4,293 to 6,871 s each on 4 vCPUs (AMD EPYC, Intel Xeon).", "r²SCAN+rVV10 relaxation in VASP, 6 runs (99 to 102 atoms): 397 to 938 s each on 16 vCPUs (AMD EPYC, Intel Xeon).", "r²SCAN response to a field in VASP, 4 runs (99 to 102 atoms): 843 to 2,574 s each on 16 vCPUs (AMD EPYC, Intel Xeon).", "r²SCAN+rVV10 force constants in VASP, 4 runs (99 to 102 atoms): 407 to 969 s each on 16 vCPUs (AMD EPYC, Intel Xeon).", "r²SCAN+rVV10 elastic constants in VASP, 6 runs (99 to 102 atoms): 849 to 1,845 s each on 16 vCPUs (AMD EPYC).", "HSE06 levels in VASP, 4 runs (99 to 102 atoms): 162 to 218 s each on 16 vCPUs (AMD EPYC, Intel Xeon).", "r²SCAN optical spectrum in VASP, 4 runs (99 to 102 atoms): 373 to 774 s each on 16 vCPUs (AMD EPYC, Intel Xeon).", "r²SCAN response to a field in VASP (again, by damped steps, as the Born charges had missed their sum rule), 2 runs (99 to 102 atoms): 2,615 to 2,759 s each on 16 vCPUs (AMD EPYC)."]}